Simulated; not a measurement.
{"formula": "HfRh", "space_group": "Pm-3m", "property": "the elastic constants, and the bulk, shear and Young's moduli, in a hybrid", "method": {"name": "small strains in a hybrid, starting from the crystal as relaxed in B3LYP", "program": "dft", "run_in": "B3LYP", "in_general": "The crystal is strained slightly along each independent direction, in the hybrid that relaxed it and its own magnetic order. Each cell's atoms are relaxed on a coarse k-mesh, and r²SCAN's change of stress on a fine one corrects for that, except in a magnetic or correlated insulator, or where a strain nearly closes r²SCAN's gap. The moduli are Hill's means at 0 K. The DFT code relaxes the crystal and each strained cell's atoms, and gives the stresses. Our own scripts combine them and fit the constants."}, "caution": "Some of these results are doubtful; see the notes after them.", "structure": {"cell": {"a": 3.29}, "sites": [["Hf", "1a", 0, 0, 0], ["Rh", "1b", 0.5, 0.5, 0.5]], "relaxed_in": "B3LYP", "starting_structure": "a measured one from the Crystallography Open Database"}, "values": {"bulk_modulus_in_GPa": null, "shear_modulus_in_GPa": null, "Young's_modulus_in_GPa": null}, "notes_on_the_results": {"notes": ["There are no reliable elastic constants in B3LYP. A strained cell lies 1.2 meV per atom lower than it would if its stress were linear in the strain, so the stresses give no reliable elastic constants. That can happen where a strain lets an open shell's orbitals or spins settle into another state, or where the crystal is near an instability.", "A linear fit to the stresses all the same gives, in GPa, C₁₁ = 119, C₁₂ = 202, C₄₄ = 46.0 (atoms relaxed under strains of about 2%). By those the crystal would be mechanically unstable. These numbers may be far off, and don't count as results."]}, "run_times": {"this_calculation": ["r²SCAN relaxation in a fixed cell for the elastic constants, 6 runs (2 atoms, 25×25×25 k-mesh, spin-polarised, 1 step): 9 to 85 s each on 16 vCPUs, summing to 3.5 min.", "B3LYP relaxation in a fixed cell for the elastic constants, 6 runs (2 atoms, 1,372 k-points, spin-polarised, 1 step): 1.9 to 5.3 min each on 16 vCPUs, summing to 20 min.", "r²SCAN single point for the elastic constants, 11 runs (2 atoms): from 5 s (1,372 k-points, spin-polarised) to 57 s (25×25×25 k-mesh) on 4 vCPUs, summing to 4.6 min.", "r²SCAN single point for the elastic constants, 2 runs (2 atoms, 25×25×25 k-mesh, spin-polarised): 33 to 39 s each on 16 vCPUs (AMD EPYC).", "B3LYP single point for the elastic constants, 2 runs (2 atoms, 2,048 k-points): 3.0 min and 11 min (spin-polarised) on 16 vCPUs (Intel Xeon).", "Together these used 10 vCPU-hours."]}}